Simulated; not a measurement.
{"formula": "Cs6Au2Br3Cl", "space_group": "C2/m", "property": "refractive index and optical absorption", "method": {"name": "r²SCAN+rVV10 by independent particles, moved to HSE06's gap, without excitons, local fields, phonons or spin–orbit coupling", "program": "dft", "known_error": "In our tests on 54 crystals with direct gaps over 1.2 eV, it missed the refractive index measured below the gap by 3% on average, while Abbe numbers were about a quarter too high, and absorption near the edge was often only half the measured."}, "notes": ["If p, d or f levels of Au form a band edge, spin–orbit coupling mixes them, which can brighten a weak or forbidden transition, though not one that parity forbids.", "The onsets share the error of HSE06's gap. In our tests on 150 semiconductors to which it gave 1 to 4 eV, HSE06 missed the measured gap by 0.3 eV on average, and was up to about 1 eV too narrow in ionic ones.", "Coordinates of k are in the reciprocal axes of the conventional cell.", "The remaining notes are on the crystal's structure and ground state.", "In our tests on compounds of Rh, Ir, Pd, Pt or Au with oxygen or a halogen, the gap in r²SCAN+rVV10 was typically 30 to 50% narrower than HSE06's, which may itself be too wide."], "values": {"refractive_index_at_long_wavelengths": 1.79, "electronic_permittivity": 3.2, "refractive_index_at_589_nm": 1.85, "birefringence_at_long_wavelengths": 0.003, "birefringence_at_589_nm": 0.008, "abbe_number": 16, "onset_of_direct_absorption_at_1_per_μm_eV": 3.96, "onset_above_band_gap_eV": 0.19, "onset_of_direct_absorption_at_10_per_μm_eV": 4.02, "direct_absorption_at_589_nm_per_μm": 0, "efficiency_of_an_ideal_solar_cell_0.5_μm_thick_by_direct_absorption_percent": 0.0}, "structure": {"cell": {"a": 22.041, "b": 5.038, "c": 10.136, "beta": 103.49}, "sites": [["Cs", "4i", 0.1632, 0, 0.5842], ["Cs", "4i", 0.1668, 0, 0.0851], ["Cs", "4i", 0.4999, 0, 0.7411], ["Au", "4i", 0.3335, 0, 0.1648], ["Br", "2a", 0, 0, 0], ["Br", "4i", 0.332, 0, 0.6636], ["Cl", "2c", 0, 0, 0.5]], "relaxed_in": "r²SCAN+rVV10", "starting_structure": "a calculated one from the Alexandria database"}, "ground_state": {"method": "r²SCAN+rVV10", "program": "dft", "energy_above_hull_meV_per_atom": 67, "magnetic_order": "none"}, "notes_on_the_results": {"notes": ["Every transition is moved up by 0.32 eV, which makes the least direct gap 3.88 eV, as in HSE06. The band gap in HSE06 is 3.77 eV, and without phonons nothing is absorbed between the two.", "The transition across r²SCAN+rVV10's least direct gap, at the zone-boundary point k = (1, 0, −0.5), is forbidden or nearly so: its Kane energy 2|p|²/m is under 0.01 eV. The first transition at that point whose mean Kane energy is 1 eV or more lies 0.13 eV higher.", "The polarisations' onsets lie close together: their spread, from where one reaches 1 per μm to where all do, is 0.03 eV.", "Up to 11 eV, the mean ε₂, smoothed by 0.1 eV, has 5 peaks, of which the lowest in energy and the most prominent are 3.3 at 4.3 eV, 3.4 at 5.1 eV, 2.6 at 5.9 eV and 2.1 at 8.9 eV."]}, "run_times": {"this_property": ["HSE06 single point with band energies (12 atoms, 10 k-points, bands at 5 k-points): 30 s on 16 vCPUs (Intel Xeon).", "r²SCAN+rVV10 single point with independent-particle optics (12 atoms, 36 k-points, 150 bands, k·p interpolation between the k-points): 2.0 min on 4 vCPUs (Intel Xeon).", "r²SCAN+rVV10 single point with independent-particle optics (12 atoms, 36 k-points, 1 k-point for the optics, 40 empty bands): 46 s on 4 vCPUs (AMD EPYC).", "Together these used 19 vCPU-minutes."]}}